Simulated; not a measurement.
{"formula": "Hf5NbIn2", "space_group": "I4/mmm", "property": "optical response and colour of a metal", "method": {"name": "r²SCAN", "program": "dft", "known_error": "In our tests on 21 metals, its reflectance near 633 nm missed the measured one by 4 percentage points in the median, but by 19 to 28 in copper, TiN and AuAl₂, and in an earlier test by 38 in VN."}, "notes": ["The spectrum is that of independent particles, without local fields or spin–orbit coupling. The free electrons' damping isn't calculated, but taken as 0.1 eV. The transitions between bands are smeared by 0.1 eV, and their lifetimes, which would smooth peaks and dips, are left out.", "A reflectance is a flat surface's at normal incidence, and the colour is that of its mirror reflection in daylight. They and ε are means over polarisations. The film is free-standing and has that mean ε, and the sunlight is AM1.5G. The sphere is far smaller than the wavelength, and a value for a range is a mean over photon energy.", "The lowest plasmon is taken as the first energy at which ε₁ rises through zero with an ε₂ under 2, or under 5 if that zero is sharp. The strongest peak of energy loss can lie far higher. Over 8 eV ε₁ often grazes zero, so the plasmon can be many eV wide, and another zero could have counted. Its energy hasn't been tested against measurement."], "values": {"unscreened_plasma_energy_of_free_electrons_eV": 3.76, "least_unscreened_plasma_energy_over_polarisations_eV": 3.44, "polarisation_of_plasmon_and_onset": "across c", "lowest_plasmon_eV": 14.59, "interband_onset_eV": null, "reflectance_percent": {"450 nm": 49, "550 nm": 54, "633 nm": 57, "650 nm": 57}, "permittivity_at_633_nm": {"ε1": -0.07, "ε2": 25}, "interband_ε2": {"0.5 eV": 46, "0.75 eV": 29, "1 eV": 30, "1.25 eV": 29, "1.5 eV": 27, "2 eV": 24, "3 eV": 15, "5 eV": 11}, "plasmonic_quality_−ε1/ε2_at_633_nm": 0.0, "colour_CIELAB": {"L*": 79, "a*": 2, "b*": 5, "C*": 5}, "sunlight_absorbed_by_an_opaque_piece_percent": 43, "daylight_through_a_10_nm_film_percent": 23, "width_of_hyperbolic_range_eV": 0.0, "absorption_of_a_small_sphere_in_water_um2_per_um3": {"400 to 700 nm": 14, "700 to 1350 nm": 4.9}, "mean_interband_ε2_from_800_to_2500_nm": 30}, "structure": {"cell": {"a": 4.372, "c": 18.092}, "sites": [["Hf", "2a", 0, 0, 0], ["Hf", "8g", 0, 0.5, 0.1213], ["Nb", "2b", 0, 0, 0.5], ["In", "4e", 0, 0, 0.2499]], "relaxed_in": "r²SCAN", "starting_structure": "a calculated one from the Alexandria database"}, "ground_state": {"method": "r²SCAN", "program": "dft", "energy_above_hull_meV_per_atom": 77, "magnetic_order": "none"}, "notes_on_the_results": {"notes": ["The free electrons' plasma energy is 3.76 eV (3.9 across c and 3.4 along c). The plasmon is given for light polarised across c, where the crystal conducts best. That polarisation's ε₁ first rises through zero at 1.16 eV, but with an ε₂ of 24 that is too damped to count as a plasmon. The lowest zero that is sharp, or has little loss, is the plasmon at 14.59 eV.", "For light polarised across c, the ε₂ of the transitions between bands is already over 1 at 0.3 eV, the lowest energy that is looked at, so no onset is given. A clear window, in which it stays under 1 just above the plasmon, is looked for only where the plasmon lies under 5 eV.", "The absorption of a small sphere of it in water has no strong, clear peak between 0.5 and 5 eV, but rises to 48 μm² per μm³ by 5 eV. The sphere's plasmon needs ε₁ near −3.5 and a small ε₂.", "From 2.26 eV to 2.85 eV, ε₁ is negative for one polarisation and positive for another, and that is the widest of several such stretches. But to count as hyperbolic it has to be larger in size than ε₂ in both, and no such range is 0.05 eV wide. Within that stretch it comes nearest at 2.44 eV, where ε is 3.3 + 17i across c and −3.8 + 16i along c."]}, "run_times": {"this_property": ["r²SCAN single point with independent-particle optics (8 atoms, 400 k-points, 200-point k-mesh for the optics, 166 bands, k·p interpolation between the k-points): 59 s on 4 vCPUs (AMD EPYC)."]}}